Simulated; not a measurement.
{"material": "P6/mmm AlB₂(0001) on P6₃/mmc Co(0001)", "family": "joints between two conductors", "design": {"substrate": "Co", "film": "AlB2", "fit": 1}, "method": "One abrupt interface between two stoichiometric slabs in vacuum, at 0 K, with the film strained to the substrate. Indices are on the axes of each space group's standard setting. Each crystal was relaxed beforehand in r²SCAN+rVV10 in VASP. The learned potential PET-MAD ranked its faces and endings, and with D3 chose the arrangement, and but for magnetic metals and some other magnets set the film's thinning and inner displacements and each slab's far face, which DFT holds as they are. r²SCAN+rVV10 in our DFT code (PAW, 480 eV, dipole correction) relaxed up to 6 Å on each side of the interface, and the same atoms of each slab alone, for up to three pairs of endings. The values are those of the pair with the highest work of separation less the cost of its two cuts, which is the potential's less what the bare slabs gain in DFT.", "check_against_measurements": {"summary": "The works were compared with published values for 30 pairs. The 6 pairs of solid elements, whose values rest on estimated surface energies, were 0.27 J/m² off (root mean square), but the 24 of a metal on a carbide, nitride or boride, mostly measured as liquid drops and then raised by 28% (the median by which the solid metals' calculated surface energies exceed their liquids' measured surface tensions), were 1.3 J/m² too high on average, and their differences hardly beat predicting none (1.15 against 1.26 J/m²). The work functions of 41 faces, nearly all of elements, were 0.31 eV off, and 0.11 eV too low on average. Works between other compounds, and the distance, are unchecked. About a fifth of the library was added after this comparison: most of its magnets, ordered alloys and semimetals, every crystal of over 24 atoms, and those with Pr, Nd or a noble gas.", "properties": {"work of separation": {"bar": "missed, with an error in a change of 1.18 J/m², against a bar of 0.45 and 1.44 for predicting no change", "least_change_taken_as_resolved": "1.45 J/m²"}, "contact potential": {"bar": "missed, with an error in a change of 0.41 eV, against a bar of 0.30 and 0.82 for predicting no change", "least_change_taken_as_resolved": "0.45 eV"}}}, "warnings": ["Nothing tests how far the two crystals would react in time, or whether this interface could be grown. Other faces, endings or oxygen contents can give very different values."], "substrate": {"formula": "Co", "space_group": "P6_3/mmc", "lattice_lengths_A": [2.466, 2.466, 4.003], "face": "(0001)", "cells_in_the_ending": 1, "outer_planes_before_relaxing": "Co, Co at 2.0 Å", "bare_work_function_eV": 5.08}, "film": {"formula": "AlB2", "space_group": "P6/mmm", "lattice_lengths_A": [2.988, 2.988, 3.265], "face": "(0001)", "cells_in_the_ending": 1, "outer_planes_before_relaxing": "B₂, Al at 1.6 Å", "on_the_relaxed_bare_face": "each element's outermost atom lies at a depth of 0.0 Å for B and 1.5 Å for Al", "note": "The lattice lengths are the unstrained crystal's, and the bare levels the strained film's.", "bare_work_function_eV": 5.91}, "fit": "3 cells of AlB₂(0001) on 4 of Co(0001), with [01-10] along [11-20], in 21.1 Å² and 60 atoms; the film is strained by −4.7% and −4.7% in the plane and +0.8% along its normal", "values": {"work_of_separation_J_per_m2": 3.89, "shortest_distance_across_A": 2.01, "contact_potential_eV": 0.83}, "standard_errors": {}, "definitions": {"work_of_separation_J_per_m2": "The energy to part the interface into two relaxed slabs, with the film still strained.", "shortest_distance_across_A": "The shortest distance between an atom of the substrate and one of the film.", "contact_potential_eV": "The film's work function less the substrate's, on the bare faces that join."}, "search": ["the learned potential PET-MAD, with D3's dispersion, relaxed 32 placings of 2 pairs of endings, and has a work of separation of 4.74 J/m² for this one", "Co ends, before relaxing and in one cell of its face, in Co, Co at 2.0 Å", "AlB₂ ends, before relaxing and in one cell of its face, in B₂, Al at 1.6 Å", "the potential has no spin, and was given Ni in place of Co", "in the search, ferromagnetic Co kept its bulk's structure throughout"], "other_endings": ["in the same DFT with AlB₂ ending in Al, B₂ at 1.6 Å, which ranks 0.20 J/m² behind: contact potential −0.86 eV and work of separation 3.68 J/m², with a bare work function of 4.23 eV for AlB₂ and Al–Co nearest across (its joined cell's furthest atom, of Co, moved 0.18 Å)"], "bonding": "shortest distance across 2.01 Å (B–Co, the film's atom first); contacts within 1.17 times their covalent radii and 0.7 Å of both atoms' shortest: B–Co 61.7 per nm² at 2.01–2.44 Å", "structure": {"cell_A": [[4.933, 0.0, 0.0], [-2.466, 4.272, 0.0], [0.0, 0.0, 38.4]], "symbols": "Co Co Co Co Co Co Co Co Co Co Co Co Co Co Co Co Co Co Co Co Co Co Co Co Al B B Al B B Al B B Al B B Al B B Al B B Al B B Al B B Al B B Al B B Al B B Al B B", "substrate_atoms": 24, "positions_from_the_learned_potential_A": [[-0.0, 1.42, 7.57], [1.23, 0.71, 9.57], [-0.0, 1.42, 11.57], [1.23, 0.71, 13.58], [-0.0, 1.42, 15.58], [1.23, 0.71, 17.58], [-1.23, 3.56, 7.57], [-0.0, 2.85, 9.57], [-1.23, 3.56, 11.57], [-0.0, 2.85, 13.58], [-1.23, 3.56, 15.58], [-0.0, 2.85, 17.58], [2.47, 1.42, 7.57], [3.7, 0.71, 9.57], [2.47, 1.42, 11.57], [3.7, 0.71, 13.58], [2.47, 1.42, 15.58], [3.7, 0.71, 17.58], [1.23, 3.56, 7.57], [2.47, 2.85, 9.57], [1.23, 3.56, 11.57], [2.47, 2.85, 13.58], [1.23, 3.56, 15.58], [2.47, 2.85, 17.58], [-0.39, 2.14, 30.83], [3.73, 0.72, 29.01], [2.9, 2.14, 29.01], [-0.39, 2.14, 27.42], [3.72, 0.72, 25.8], [2.9, 2.14, 25.8], [-0.39, 2.14, 24.15], [3.73, 0.72, 22.57], [2.91, 2.14, 22.54], [-0.37, 2.17, 20.88], [3.73, 0.72, 19.57], [2.92, 2.12, 19.37], [2.08, 3.57, 30.83], [1.26, 2.14, 29.01], [0.44, 3.56, 29.01], [2.08, 3.57, 27.42], [1.26, 2.14, 25.8], [0.44, 3.56, 25.8], [2.08, 3.56, 24.15], [1.26, 2.14, 22.51], [0.44, 3.56, 22.54], [2.1, 3.54, 20.88], [1.26, 2.14, 19.25], [0.45, 3.59, 19.37], [2.08, 0.72, 30.83], [-1.21, 3.56, 29.01], [0.44, 0.72, 29.01], [2.08, 0.72, 27.42], [-1.21, 3.56, 25.8], [0.44, 0.72, 25.8], [2.08, 0.72, 24.15], [-1.2, 3.56, 22.51], [0.44, 0.72, 22.54], [2.05, 0.72, 20.88], [-1.21, 3.57, 19.26], [0.41, 0.72, 19.39]], "relaxed_positions_A": [[0.0, 1.42, 7.57], [1.23, 0.71, 9.57], [0.0, 1.42, 11.57], [1.25, 0.71, 13.53], [0.01, 1.42, 15.58], [1.26, 0.72, 17.51], [-1.23, 3.56, 7.57], [0.0, 2.85, 9.57], [-1.23, 3.56, 11.57], [0.01, 2.84, 13.54], [-1.22, 3.57, 15.55], [0.0, 2.85, 17.52], [2.47, 1.42, 7.57], [3.7, 0.71, 9.57], [2.47, 1.42, 11.57], [3.71, 0.71, 13.53], [2.48, 1.44, 15.58], [3.71, 0.73, 17.6], [1.23, 3.56, 7.57], [2.47, 2.85, 9.57], [1.23, 3.56, 11.57], [2.47, 2.85, 13.53], [1.23, 3.58, 15.58], [2.47, 2.87, 17.51], [-0.39, 2.14, 30.87], [3.72, 0.71, 29.05], [2.9, 2.13, 29.05], [-0.39, 2.14, 27.46], [3.72, 0.71, 25.83], [2.9, 2.13, 25.83], [-0.39, 2.13, 24.19], [3.72, 0.71, 22.59], [2.9, 2.13, 22.58], [-0.38, 2.16, 20.93], [3.72, 0.71, 19.6], [2.91, 2.1, 19.39], [2.08, 3.56, 30.87], [1.26, 2.14, 29.05], [0.44, 3.56, 29.05], [2.08, 3.56, 27.46], [1.26, 2.13, 25.83], [0.43, 3.56, 25.83], [2.08, 3.56, 24.19], [1.25, 2.13, 22.58], [0.43, 3.56, 22.58], [2.09, 3.54, 20.92], [1.25, 2.14, 19.32], [0.44, 3.58, 19.41], [2.08, 0.72, 30.87], [-1.21, 3.56, 29.05], [0.44, 0.71, 29.05], [2.08, 0.71, 27.46], [-1.21, 3.56, 25.83], [0.43, 0.71, 25.83], [2.08, 0.71, 24.19], [-1.21, 3.56, 22.58], [0.43, 0.71, 22.58], [2.05, 0.71, 20.92], [-1.21, 3.56, 19.32], [0.39, 0.71, 19.4]], "largest_force_eV_per_A": 0.021}, "run_times": ["structure search with the learned potential PET-MAD and D3 (60 atoms): 125 s on 16 vCPUs (AMD EPYC).", "r²SCAN+rVV10 relaxation of a slab in our DFT code, 5 runs (24 to 60 atoms): 26 to 245 s each on 16 vCPUs (AMD EPYC, Intel Xeon).", "r²SCAN+rVV10 single point of a slab in our DFT code, 5 runs (24 to 60 atoms): 14 to 304 s each on 16 vCPUs (AMD EPYC)."]}